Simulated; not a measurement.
{"what": "Modifying a surface, as before an etch: added F, on bare Ir(111)", "coverage": "4 F atoms in the cell, which is 5.2 per nm², or 1/3 for each (1×1) cell of the unreconstructed face", "series": "The coverage changes, through 1, 3, 4, 6, 9, 12 and 18 in the cell.", "method": "Plane-wave PAW DFT in our DFT code, with a smooth cutoff centred on 570 eV, a shifted 4×4 mesh, a dipole correction, and Gaussian smearing of 0.2 eV, extrapolated to zero. Slabs and gases were relaxed in r²SCAN+rVV10. RPBE and rev-vdW-DF2 are single points on the r²SCAN+rVV10 structures and lattice, and of those only rev-vdW-DF2 has dispersion. The cell keeps the untreated lattice, so a modified layer can be strained. Energies have no zero-point, thermal or spin–orbit terms, and none is a barrier. Each slab's energy had a search for lower electronic states, spin-polarised ones included. Each gas is the lowest of a few shapes, in each functional's own lowest spin, which needn't be the measured ground state.", "starting_surface": "Ir₆₀, over 76.4 Å². The slab was cut from the bulk crystal, with 5 atomic layers. The lowest 2 are held at the bulk's places.", "search": "Basin hopping with short anneals, on the learned potentials PET-MAD-XS and PET-MAD-S (1.6), which have no spin, tried 8,128 structures, with the added atoms on the surface, in its bonds and beneath it. The lowest structures with other added elements were also tried here, first on a learned potential. The surface's own atoms could move, but none was added or lost. A structure didn't count if a molecule had come off, if two like added atoms had bonded, if one lay among the held atoms, or if it stood over 6 Å above the starting top. DFT calculated 16 of them and relaxed 5, with PET-MAD-S choosing the optimiser's steps. DFT ranked them without spin, apart from the few that had a search for lower states, and then tried 1 of the others again with spin. The lowest in this cell needn't be the real surface's form, nor one that it can reach.", "known_errors": "This kind's check against measurements passed for structures, and missed for energies and levels. In r²SCAN+rVV10, 25 bond lengths of adatoms on metals, Si and Ge were off by a mean 1.3% (0.03 Å), and the commonest site was right in all 30 layers, though for I on Ni(100) the lowest structure was a rebuilt one, and not the measured overlayer. It overbound H, O, Cl and I on metals by a mean 12% of the bond to the free atom (0.41 eV in 14 cases, against a mark of 8%), and by 28% in the four with a halogen. On those 14, rev-vdW-DF2 erred by 12% and RPBE by 5%. They take the lowest calculated coverage, which can be below the measured one. In r²SCAN+rVV10, eight changes of a work function, ionisation energy or electron affinity were off by a mean 38% (0.51 eV, against a mark of 25%), and 11 of 12 measured signs were right. The largest error was 87% (2.6 eV), for O on diamond, where the search found a rebuilt layer that the real surface needn't have. Against nine measured enthalpies of reactions among main-group gases, the bare electronic energies were off by a mean 2% (0.16 eV) in r²SCAN+rVV10, 8% in RPBE, 5% in rev-vdW-DF2 and 2% in HSE06. Against four of tungsten's fluorides, which also lack spin–orbit coupling, r²SCAN+rVV10 overbound by a mean 7% (0.9 eV). Removal energies haven't been checked against measurements, and aren't etch rates. They can jump by several eV between coverages, with how well the hole heals. Of about 1,600 whose remaining atoms another calculation also reached, a fifth were over 10% lower with the rest in its lowest known form. RPBE's removal energies can be far below the others'. In one test each on Si, TiN and HfO₂, relaxing the slabs in RPBE at its own volume raised them by 1, 5 and 19% (up to 0.65 eV), which closed under a fifth of that difference. A second search, twice as hard and from another seed, ended over 0.05 eV a cell above or below the first in 3 of 78 plain overlayers, and in 33 of 76 rebuilt layers. Those 33 differed by a median 3% of the mean reaction energy (0.04 eV), and four by over 10%. On the same structures and one k-point, VASP differed from our DFT code by a mean 0.7% in both 173 reaction energies (0.01 eV) and 100 removal energies (0.03 eV).", "lowest_structure_in_r²SCAN+rVV10": "The added atoms lie on the surface, and break none of its back bonds.", "reaction_energies_eV (negative is downhill)": [{"reaction": "1/2 F₂(g) → F(surface)", "mean_from_the_starting_surface": {"r²SCAN+rVV10": -2.64, "RPBE": -2.12, "rev-vdW-DF2": -2.43}, "methods_on_its_sign": "they agree", "mean_from_3_to_4_in_the_cell": {"r²SCAN+rVV10": -2.61, "RPBE": -2.07, "rev-vdW-DF2": -2.4}}, {"reaction": "F(g) → F(surface)", "mean_from_the_starting_surface": {"r²SCAN+rVV10": -3.5, "RPBE": -3.1, "rev-vdW-DF2": -3.61}, "methods_on_its_sign": "they agree"}, {"reaction": "HF(g) → F(surface) + 1/2 H₂(g)", "mean_from_the_starting_surface": {"r²SCAN+rVV10": 0.17, "RPBE": 0.58, "rev-vdW-DF2": 0.28}, "methods_on_its_sign": "they agree"}], "taking_off_an_atom": {"about": "The energy to take one atom of the surface into the gas, alone or with ligands from within 5 Å. PET-MAD-S ranked up to 12 unlike atoms that have enough within that reach, mostly with only their own and the nearest others, and DFT relaxed what the easiest of those left behind. That had no further search, so each value is an upper bound on its reaction's energy in this cell. A lone atom was taken from a modified site. Bonds and moves are net changes, since a like atom can drop into the hole. Only these products were tried.", "from_this_surface": [{"leaves_as": "IrF(g)", "its_unpaired_electrons_in_r²SCAN+rVV10": 2, "energy_eV": {"r²SCAN+rVV10": 8.17, "RPBE": 6.51, "rev-vdW-DF2": 8.0}, "methods_on_the_sign": "they agree", "bonds_cut": {"Ir–Ir": 9}, "its_ligands": "It had 1 of its 1 ligand already.", "atoms_tried": 5, "largest_move_of_the_rest_Å": 0.52}, {"leaves_as": "IrF₄(g)", "its_unpaired_electrons_in_r²SCAN+rVV10": 3, "energy_eV": {"r²SCAN+rVV10": 5.75, "RPBE": 3.61, "rev-vdW-DF2": 5.3}, "methods_on_the_sign": "they agree", "bonds_cut": {"Ir–Ir": 9, "Ir–F": 3}, "its_ligands": "It had 1 of its 4 ligands, and took 3 from other atoms.", "atoms_tried": 2, "largest_move_of_the_rest_Å": 0.08}], "from_the_starting_surface": [{"leaves_as": "Ir(g)", "its_unpaired_electrons_in_r²SCAN+rVV10": 3, "energy_eV": {"r²SCAN+rVV10": 9.39, "RPBE": 8.04, "rev-vdW-DF2": 9.35}, "methods_on_the_sign": "they agree", "bonds_cut": {"Ir–Ir": 9}, "atoms_tried": 1, "largest_move_of_the_rest_Å": 0.05}]}, "the_modified_layer": {"about": "All in r²SCAN+rVV10, as means over each group. For the surface's own atoms, two numbers are the values before and after the modification. Bonds are judged by distance. A back bond joins two of the starting surface's atoms, other than H and terminal groups, and counts as broken once it's 25% longer or another atom has gone into it. ICOHP (more negative for a stronger covalent bond, and not a bond energy) and the bond order ICOBI come from our DFT code's own, still provisional projection, and compare only between bonds of the same elements. Bader's charges are left out where their basins are in doubt. Löwdin's depend on the projection, and show only trends.", "added_atoms": [{"atoms": "4 F, bonded to 1 Ir", "height_over_those_Å": 1.91, "Bader_charge_e": -0.54, "Löwdin_charge_e": -0.45, "F–Ir": {"length_Å": 1.912, "ICOHP_eV": -4.08, "ICOBI": 0.47}}], "lowest_and_highest_added_atom_over_the_starting_top_Å": [1.94, 1.95], "mean_distance_to_the_nearest_like_added_atom_Å": {"F": 2.85}, "the_surface's_atoms": [{"atoms": "4 Ir, bonded to 1 F of the added atoms", "rise_Å": 0.03, "Bader_charge_e": [-0.07, 0.38], "change_of_Löwdin_charge_e": 0.36, "back_bonds_an_atom": {"before": 9.0, "kept": 9.0}, "kept_back_bonds": {"to": "Ir", "length_Å": [2.699, 2.717], "ICOHP_eV": [-1.53, -1.44], "ICOBI": [0.277, 0.251]}}], "broken_back_bonds_in_the_cell": 0}, "levels_eV": {"work_function_before_and_after": {"r²SCAN+rVV10": [5.65, 7.14], "RPBE": [5.36, 6.75], "rev-vdW-DF2": [5.77, 7.15]}, "its_change": {"r²SCAN+rVV10": 1.49, "RPBE": 1.39, "rev-vdW-DF2": 1.38}}, "other_structures": {"others_that_r²SCAN+rVV10_relaxed_to_within_0.01_to_0.2_eV_a_cell": 3, "some_with_other_sites_or_bonds (which needn't be the next lowest)": [{"r²SCAN+rVV10_energy_above_this_one_eV_a_cell": 1.56, "added_atoms": "4 F bonded to 1 Ir. Broken bonds of the surface's own: 21. New ones: 21."}]}, "structure": {"about": "Relaxed in r²SCAN+rVV10, in Cartesian Å, and without its 36 deepest atoms.", "cell": [[9.391, 0.0, 0.0], [-4.695, 8.133, 0.0], [0.0, 0.0, 28.0]], "added": ["F 3.87 1.27 12.75", "F -3.07 5.52 12.74", "F 3.83 4.12 12.74", "F 6.35 2.67 12.74"], "others": ["Ir 3.89 1.32 10.83", "Ir 3.88 4.09 10.83", "Ir 6.30 2.69 10.83", "Ir -3.11 5.46 10.83", "Ir -0.76 1.34 10.78", "Ir 1.54 5.43 10.78", "Ir 3.89 6.81 10.77", "Ir -0.74 4.07 10.77", "Ir 1.52 2.71 10.77", "Ir 1.59 8.09 10.77", "Ir 1.54 0.02 10.77", "Ir -0.75 6.76 10.77", "Ir 5.48 4.07 8.70", "Ir 3.15 2.71 8.67", "Ir 5.47 1.37 8.67", "Ir 3.14 0.02 8.64", "Ir 7.80 2.71 8.64", "Ir 3.14 5.40 8.64", "Ir 5.49 6.76 8.63", "Ir -1.58 5.42 8.63", "Ir 0.78 4.07 8.60", "Ir 3.13 8.13 8.60", "Ir 0.78 1.36 8.60", "Ir 0.78 6.78 8.60"]}, "run_times": ["r²SCAN+rVV10 relaxation of the starting surface in our DFT code, with other functionals' single points (60 atoms): 1,848 s on 16 vCPUs (AMD EPYC).", "r²SCAN+rVV10 relaxations of a gas in our DFT code, with other functionals' single points, 7 runs (1 to 5 atoms): 29 to 2,480 s each on 8 vCPUs (AMD EPYC, Intel Xeon).", "relaxations with the treatment undone, on the learned potential PET-MAD-S (1.6): 19 s on 32 vCPUs (AMD EPYC).", "r²SCAN+rVV10 relaxations of the surfaces that products leave behind, in our DFT code, with other functionals' single points, 2 runs (59 to 62 atoms): 1,747 to 2,639 s each on 32 vCPUs (Intel Xeon).", "basin hopping on the learned potentials PET-MAD-XS and PET-MAD-S (1.6), 2 runs (64 atoms): 483 to 829 s each on 16 vCPUs (AMD EPYC, Intel Xeon).", "r²SCAN+rVV10 relaxations of a coverage's candidates in our DFT code, with other functionals' single points, 2 runs (64 atoms): 1,597 to 2,398 s each on 32 vCPUs (AMD EPYC, Intel Xeon).", "relaxations with a learned potential, and not DFT (64 atoms): 1 s on one shared H100.", "a look for atoms to remove, on the learned potential PET-MAD-S (1.6): 30 s on 32 vCPUs (AMD EPYC 9755)."]}